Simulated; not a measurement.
{"formula": "KCl", "space_group": "Fm-3m", "property": "an insulator's onset of absorption, refractive index and limiting solar efficiency", "method": {"name": "an absorption spectrum, starting from the crystal as relaxed in r²SCAN+rVV10", "program": "dft", "settings": {"gap": "G0W0", "wavelength": 589, "thickness": 500}, "run_in": "r²SCAN+rVV10", "by_quantity": ["optical gap: r²SCAN+rVV10 with independent particles and G₀W₀'s gap, where absorption reaches 1 per μm", "band gap: G₀W₀ from r²SCAN", "birefringence: r²SCAN+rVV10 with independent particles and G₀W₀'s gap, at 589 nm; in size", "birefringence: r²SCAN+rVV10 with independent particles and G₀W₀'s gap, at long wavelengths; in size", "electronic permittivity: r²SCAN+rVV10 with independent particles and G₀W₀'s gap", "refractive index: r²SCAN+rVV10 with independent particles and G₀W₀'s gap, at 589 nm", "refractive index: r²SCAN+rVV10 with independent particles and G₀W₀'s gap, at long wavelengths"], "in_general": "Direct transitions are summed as independent particles, usually on r²SCAN's bands, and all are moved by one shift, to the chosen method's least direct gap. Excitons, local fields, phonons and spin–orbit coupling are left out. Abbe numbers are typically a quarter too high, and absorption near the edge is often only half the measured. The DFT code gives the shifted dielectric function and the gap's transitions, from few k-points, since it interpolates by k·p theory. Our own scripts work out the absorption, indices, Kane energy and a film's limiting efficiency under NREL's ASTM G173 spectrum.", "caveats": ["A shift to G₀W₀'s gap, with no excitons to draw the absorption back down, tends to make the index and its dispersion too low, most where the gap is wide."]}, "notes": ["A shift to G₀W₀'s gap, with no excitons to draw the absorption back down, tends to make the index and its dispersion too low, most where the gap is wide. Our tests of the index and the Abbe number were with HSE06's gap."], "structure": {"cell": {"a": 6.234}, "sites": [["K", "4a", 0, 0, 0], ["Cl", "4b", 0.5, 0.5, 0.5]], "relaxed_in": "r²SCAN+rVV10", "starting_structure": "a measured one from the Crystallography Open Database"}, "values": {"photon_energy_at_which_absorption_reaches_1_per_μm_in_eV": 8.6, "height_of_the_onset_of_absorption_above_the_band_gap_in_eV": 0.0, "Kane_energy_of_the_transition_across_the_least_direct_gap_in_eV": 6.95, "spread_of_the_onset_of_absorption_between_polarisations_in_eV": 0, "absorption_coefficient_at_589_nm_in_per_μm": 0, "limiting_solar_efficiency_of_a_film_500_nm_thick_in_%": 0, "refractive_index_at_589_nm": 1.49, "refractive_index_at_589_nm_if_that_lies_below_the_direct_gap": 1.49, "long-wave_refractive_index_by_independent_particles": 1.48, "electronic_permittivity_by_independent_particles": 2.19, "birefringence_at_589_nm": 0, "birefringence_at_589_nm_if_that_lies_below_the_direct_gap": 0, "long-wave_birefringence_by_independent_particles": 0, "Abbe_number": 75.8, "band_gap_by_G₀W₀_to_which_the_spectrum_is_moved_in_eV": 8.6}, "notes_on_the_results": {"notes": ["Optical spectrum by independent particles, in the DFT code with r²SCAN+rVV10, without excitons, local fields, phonons or spin–orbit coupling. Every transition is moved up by 2.78 eV, which makes the least direct gap the same as in G₀W₀ from r²SCAN, 8.60 eV. That is also its band gap.", "The transition across r²SCAN+rVV10's least direct gap, at Γ, is allowed: its Kane energy 2|p|²/m is 6.95 eV, as a mean over polarisations. That is summed over the 3 transitions within about 0.03 eV of the lowest.", "Averaged over polarisations, absorption reaches 1 per μm (10⁴ cm⁻¹) at 8.60 eV, which is at the band gap of 8.60 eV, and 10 per μm at 9.04 eV. At 589 nm (2.10 eV) there is none.", "Up to 16 eV, the mean ε₂ has peaks of 4.3 at 11.3 eV and 4.9 at 13.9 eV.", "With the ions held, the mean permittivity is 2.19 in the static limit, for a long-wave index of 1.48. At 589 nm the refractive index is 1.49. The index rises by 0.0065 from 656 to 486 nm, for an Abbe number of 75.8.", "So wide a gap takes little sunlight: a film 500 nm thick would have a limiting efficiency of 0.0%."]}, "run_times": {"this_calculation": ["G₀W₀@r²SCAN quasiparticle energies with their ground state, 6 runs (2 atoms): from 5 s (2×2×2 k-mesh, 146 bands, 100 eV screening cutoff) to 9.6 min (2×2×2 k-mesh, 2,030 bands, 600 eV screening cutoff) on 4 vCPUs (Intel Xeon), summing to 14 min.", "r²SCAN+rVV10 single point with independent-particle optics, 2 runs (2 atoms, 7×7×7 k-mesh): 7 s (1 k-point for the optics, 8 empty bands) and 12 s (13 empty bands) on 4 vCPUs (Intel Xeon).", "Together these used 58 vCPU-minutes."]}}